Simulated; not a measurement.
{"formula": "Ni3Al", "space_group": "Pm-3m", "property": "the elastic constants, and the bulk, shear and Young's moduli", "method": {"name": "small strains, starting from the crystal as relaxed in rev-vdW-DF2", "program": "VASP 6.6.1", "run_in": "rev-vdW-DF2", "as_run": ["VASP strained the relaxed crystal, in rev-vdW-DF2."], "in_general": "The cell is strained slightly along each independent direction, its atoms are relaxed, and the elastic constants are read from the stresses, in the ground state's own method and magnetic order. The moduli are Hill's means for a dense polycrystal at 0 K. They say how a perfect crystal gives at first, and nothing of when it yields or breaks. Our DFT code, VASP or ABINIT gives the forces and stresses, and our own scripts fit the constants to them. Outside our DFT code they also relax the atoms, and they correct VASP's stress for its cutoff."}, "notes": ["VASP strained the relaxed crystal, in rev-vdW-DF2."], "structure": {"cell": {"a": 3.546}, "sites": [["Ni", "3c", 0, 0.5, 0.5], ["Al", "1a", 0, 0, 0]], "relaxed_in": "rev-vdW-DF2", "starting_structure": "a calculated one from the Materials Project"}, "values": {"bulk_modulus_in_GPa": 190, "shear_modulus_in_GPa": 89, "Young's_modulus_in_GPa": 232}, "notes_on_the_results": {"notes": ["Elastic constants in GPa (atoms relaxed under strains of about 2%): C₁₁ = 256, C₁₂ = 157, C₄₄ = 132.", "A polycrystal, by Hill's mean: bulk modulus 190 GPa, shear modulus 89.3 GPa, Young's modulus 232 GPa, Poisson's ratio 0.30."]}, "run_times": {"this_calculation": ["The learned potential PET-OMat, finite-difference Hessian to precondition DFT's relaxation, 3 runs (4 atoms): 1 s each on 4 vCPUs (AMD EPYC), summing to 3 s.", "VASP, rev-vdW-DF2 relaxation in a fixed cell for the elastic constants, 3 runs (4 atoms, 21×21×21 k-mesh, spin-polarised, 1 step): 3.2 to 19 min each on 16 vCPUs (AMD EPYC), summing to 33 min.", "Together these used 8.8 vCPU-hours."]}}